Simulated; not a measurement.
{"formula": "PrCo2In", "space_group": "Pmma", "property": "electric field gradients and quadrupole couplings", "method": {"name": "r²SCAN", "program": "our DFT code", "known_error": "In our tests on 74 crystals, none a known magnet or with a U, 83 quadrupole couplings lay typically 10% from the measured ones, but small ones can be far off, and in four salts with nearly degenerate d orbitals Fe's Mössbauer splittings were mostly 1.6 to 3 times too large."}, "notes": ["The gradients are for atoms at rest. Vzz is the tensor's principal value of largest size. A coupling is the size of eQVzz/h, for the isotope's tabulated quadrupole moment Q (Stone, IAEA, INDC(NDS)-0833, 2021). A site's number counts its element's sites in the structure's order.", "Spin–orbit coupling is left out, which can move the gradients at and beside In. In our tests it moved some heavy elements' by next to nothing, and Bi's in Bi₂Se₃ by over half.", "The gradients are those of the magnetic state, whose order, uneven filling of the orbitals or slight distortion can give a site a gradient or an asymmetry that the structure's symmetry forbids. Where it makes a site's atoms differ, the largest is given. An NQR line leaves out the hyperfine field of that order, which would split it.", "In our tests on five metals of lanthanides with 4f in the core, each relaxed in both codes, our DFT code's and VASP's gradients at atoms other than the lanthanide and Pt differed by up to a quarter, and small ones and their asymmetries by more.", "Any hyperfine field from the 4f moments of Pr is left out.", "The remaining notes are on the crystal's structure and ground state.", "Pr is calculated as trivalent, with its 4f electrons held in the core, so their moment and levels are left out. Its PAW file is pslibrary's, regenerated with an added f projector that was set by agreement with VASP.", "r²SCAN puts the magnetic metals Cr, Fe and Co too low in energy beside many of their compounds, so one that has been made can seem unstable, most of all where that element is among its competing phases.", "r²SCAN can give a metal moments that are too large, or that the real one lacks, and can choose the wrong order."], "caution": "Some of these results are doubtful; see the notes after them.", "values": {"sites": {"Pr": {"Vzz_1e21_V_per_m2": null}, "Co1": {"Vzz_1e21_V_per_m2": 6.23, "asymmetry": 0.43, "isotope": "59Co", "quadrupole_coupling_size_MHz": 63.3, "highest_NQR_line_MHz": 13.3}, "Co2": {"Vzz_1e21_V_per_m2": 0.79, "asymmetry": 0.43, "isotope": "59Co", "quadrupole_coupling_size_MHz": 8.06, "highest_NQR_line_MHz": 1.69}, "In": {"Vzz_1e21_V_per_m2": 2.74, "asymmetry": 0.65, "Vzz_axis": "along a", "isotope": "115In", "quadrupole_coupling_size_MHz": 51.1, "highest_NQR_line_MHz": 8.22}}}, "structure": {"cell": {"a": 5.172, "b": 4.034, "c": 7.543}, "sites": [["Pr", "2e", 0.25, 0, 0.3015], ["Co", "2b", 0, 0.5, 0], ["Co", "2e", 0.25, 0, 0.9304], ["In", "2f", 0.25, 0.5, 0.6714]], "relaxed_in": "r²SCAN", "starting_structure": "a calculated one from the Materials Project"}, "ground_state": {"method": "r²SCAN", "program": "our DFT code", "energy_above_hull_meV_per_atom": 89, "magnetic_order_without_4f_moments": "ferromagnetic", "kind_of_order_is_decided_in_this_method": false}, "notes_on_the_results": {"notes": ["In 10²¹ V/m², Vzz comes out as +3.72 (asymmetry 0.03) at Pr. That isn't given as a value, since the 4f electrons are frozen as a round shell, which leaves out their own gradient.", "By Löwdin's projections, In's p orbital along the axis of Vzz holds 0.78 electrons, and the two across it 0.83 each on average. These counts move charge from anions to cations, so they compare only between sites with like neighbours, and to about 0.03 electron. In our tests an imbalance of under 0.2 electron followed the gradient poorly.", "At Co1 and Co2, a coarser mesh of k-points may change the gradient by up to a quarter, or by 0.04 × 10²¹ V/m² where it is small.", "The remaining notes are on the crystal's structure and ground state.", "The magnetic order is undecided, since the lowest states are too close to rank with confidence."]}, "run_times": {"this_property": ["Our DFT code, r²SCAN single point with electric field gradients, 2 runs (8 atoms, spin-polarised): 72 s (1,188 k-points) and 1.7 min (2,464 k-points) on 16 vCPUs (AMD EPYC).", "Our DFT code, r²SCAN single point (8 atoms, 560 k-points, spin-polarised): 40 s on 16 vCPUs (AMD EPYC).", "Together these used 57 vCPU-minutes."]}}